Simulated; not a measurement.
{"formula": "Ru2Pt3", "space_group": "R-3m", "property": "surface energy and work function", "of": {"face": "(0 1 -1 2)", "termination": "Ru, with Pt at 0.47 Å beneath it as cut"}, "method": {"name": "r²SCAN on a slab", "program": "dft", "known_error": "In our r²SCAN tests, work functions were 0.2 eV too low on average and up to 0.7 (37 faces of 16 crystals), and five elements' mean surface energies within 21% of measurement; compounds' are untested."}, "notes": ["The surface stress is rough: in our test on one face of a metal, it went from 0.8 to 1.9 N/m with the mesh and the thickness.", "The cut breaks 25.6 Pt–Pt (2.72 to 2.86 Å), 19.2 Ru–Ru (2.58 to 2.72 Å) and 6.4 Ru–Pt (2.76 Å) bonds per nm², for the two new faces together.", "The slab is bare and stoichiometric. A learned potential (PET-OMat) chose its cut and starting positions, from which r²SCAN relaxed it. A reconstruction may have been missed, and no other thickness was tried.", "The values leave out spin–orbit coupling."], "structure": {"cell": {"a": 2.724, "c": 34.09}, "sites": [["Ru", "6c", 0, 0, 0.1966], ["Pt", "3a", 0, 0, 0], ["Pt", "6c", 0, 0, 0.4034]], "relaxed_in": "r²SCAN", "starting_structure": "a calculated one from the Alexandria database", "slab": {"atoms": 30, "thickness_A": 14.0, "surface_cell": {"a": 2.72, "b": 11.47, "gamma": 90.0}}}, "values": {"surface_energy_J_per_m2": 2.37, "work_function_eV": 5.14, "tensile_surface_stress_averaged_over_directions_N_per_m": 4.4, "outer_atoms_move_out_from_slab_middle_A": {"Ru": -0.24}}, "ground_state": {"method": "r²SCAN", "program": "dft", "energy_above_hull_meV_per_atom": 18, "magnetic_order": "none"}, "run_times": {"this_property": ["The learned potential PET-OMat, first guess at the structure, which DFT may not use (5 atoms): 10 s on 4 vCPUs (Intel Xeon).", "The learned potential PET-OMat, screening and relaxations of candidate slabs, 3 runs (at most 112 atoms): from 35 s (1 face) to 77 s (14 faces) on 16 vCPUs, summing to 2.6 min.", "r²SCAN relaxation in a fixed cell (5 atoms, 196 k-points, cell with vacuum, 4 steps): 19 s on 4 vCPUs (AMD EPYC).", "r²SCAN single point, 2 runs (5 atoms): 9 s (400 k-points, cell with vacuum) and 40 s (2,400 k-points) on 4 vCPUs.", "r²SCAN relaxation in a fixed cell, 3 runs (cell with vacuum): from 1.8 min (30 atoms, 56 k-points, 6 steps) to 3.8 min (60 atoms, 28 k-points, 6 steps) on 16 vCPUs (Intel Xeon), summing to 7.9 min.", "r²SCAN single point, 4 runs: from 75 s (10 atoms, 1,680 k-points) to 2.8 min (60 atoms, 60 k-points, cell with vacuum) on 16 vCPUs (Intel Xeon), summing to 7.5 min.", "r²SCAN single point, 2 runs (5 atoms, 2,800 k-points): 2.0 to 2.1 min each on 4 vCPUs (Intel Xeon).", "Together these used 5.2 vCPU-hours.", "These runs were for 4 cuts of its faces together."]}}